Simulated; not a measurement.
{"step": "AlH(CH3)Cl* → AlHCl* + CH3*", "face": "Al₃Ta(110)", "about": "Part of a network of reactions for the thermal atomic layer deposition of Al3Ta on itself. The slab was cut from the crystal at rev-vdW-DF2's lattice (a = 3.846, c = 8.550 Å), and is 8.1 Å thick, with its lowest 57% of atoms held and Al outermost. In rev-vdW-DF2 it had the lowest surface energy of 23 endings of 9 low-index faces that aren't polar, each in its smallest cell, at chemical potentials midway between those of the film's equilibria with its two neighbouring solids. In rev-vdW-DF2's tests of this slab with Cl, CO and an adatom, a finer k-mesh than the energies' moved an energy of adsorption by up to 0.01 eV (0.7%), a wider cell (where the site was the same) by 0.01 eV (0.6%), and more held layers by 0.04 eV (2.3%), where the percentages are of those energies' mean size.", "method": "Plane-wave PAW DFT in our DFT code. rev-vdW-DF2 made the structures and vibrations, from starts that learned potentials proposed, and r²SCAN+rVV10, optB88-vdW and RPBE are single points on those structures. optB88-vdW is close kin to rev-vdW-DF2, so their agreement shows little, and RPBE has no dispersion, so it binds large fragments too weakly. A star marks what is adsorbed. Each fragment is alone in its cell on a clean face, where a film that grows is crowded and rough. Energies are electronic, with no zero-point energy unless they say so. The slab is Al66Ta18, with its lowest 48 atoms held, in a cell of 1.40 nm² by 25 Å, with a dipole correction. Its k-mesh is 2×2 shifted for structures and 3×3 for energies, which are extrapolated from a Gaussian smearing of 0.2 eV. Each energy had a search for lower electronic states. rev-vdW-DF2's also tested for a magnet, and the other methods have spin only where it found one. Wavenumbers are with the slab held still, so by the reduced mass the stretch of a bond to one of its atoms is too low, by up to about half where that atom is much the lighter. Reactants and products are each at their lowest found, and apart, from runs that aren't among those timed here. Free molecules and solids were relaxed in rev-vdW-DF2 too, in cells and meshes of their own, and each method has one cutoff for them and the slab. Atoms count as bonded within 1.22 times the sum of their covalent radii plus 0.1 Å, and hollows of different stacking aren't told apart.", "search": "The learned potential PET-MAD began 18 scans and 40 guesses with the bonds half made, and refined the lowest, which it also tried at 24 other places. Another learned potential climbed from 32 copies of the lowest tops. DFT tried 5 of the lowest paths, and a lower one may exist. Moves between sites and conformers are taken to be faster than the step. One calculator jumped between all these structures, which is the likely cause of any warning on its trajectory's energy.", "known_errors": ["Against 15 barriers of small molecules on Ru, Rh, Ir and NiAl, derived from measurements (three are those of functionals that match molecular beams, one of them RPBE), the mean absolute error was 0.41 eV (46% of the mean size) in rev-vdW-DF2, 0.50 (55%) in r²SCAN+rVV10, 0.35 (39%) in optB88-vdW and 0.16 (18%) in RPBE. On average rev-vdW-DF2 put the 7 from the gas 0.56 eV (77%) too low, the 5 splittings on the surface 0.29 eV (31%) too low and the 3 recombinations 0.28 eV (22%) too high. In rev-vdW-DF2, 29 differences between them of over 0.2 eV (0.87 on average) were 58% off, and 86% had the right sign. So rev-vdW-DF2 missed our pass mark (0.2 eV and 25%, with differences under 50% off and 85% right in sign). RPBE met it. Trends between faces are barely tested. No measured case had a halogen, a precursor or a large ligand, or was on Mo or a silicide.", "In all 26 whole reactions that were checked against tabulated enthalpies (of metal halides, carbonyls and RuO₄), all four methods put the way from the gaseous precursor to the film too far uphill, by a mean 1.6 to 1.9 eV a molecule (47% to 57% of the mean size). Their spread doesn't show this error, and how it's shared among the steps is unknown.", "A random 162 steps were searched again on PET-MAD alone, about three times as hard and from another seed. In rev-vdW-DF2 its top was over 0.1 eV lower (about 14% of a typical barrier) in 24, and that much higher in 11. Only 10 of the lower ones were converged saddles that lead to the products, and those were at most 0.5 eV lower.", "As a test of the program alone, VASP made r²SCAN+rVV10 single points on the same structures for 1099 steps of smaller fragments without spin. Its barriers differed from our DFT code's by a mean 0.004 eV (0.6% of their mean size), and by at most 0.03."], "outcome": "The top is a saddle that was converged on DFT's forces, with a negative curvature along its mode. DFT relaxations from its two sides gave the structures before and after it. Those could stop at 0.05 eV/Å, so either may be a shelf and no true minimum.", "top_above_the_reactants_eV": {"rev-vdW-DF2": 0.75, "r²SCAN+rVV10": 0.84, "optB88-vdW": 0.76, "RPBE": 0.8, "range": "0.09 eV, 11% of their mean size (0.09 eV without RPBE)"}, "top_above_the_free_molecule_eV": {"rev-vdW-DF2": -1.25, "r²SCAN+rVV10": -1.37, "optB88-vdW": -1.21, "RPBE": -0.53, "range": "0.84 eV, 77% of their mean size (0.16 eV without RPBE)", "signs": "agree"}, "reaction_energy_eV": {"rev-vdW-DF2": 0.71, "r²SCAN+rVV10": 0.79, "optB88-vdW": 0.7, "RPBE": 0.58, "range": "0.21 eV, 30% of their mean size (0.09 eV without RPBE)", "signs": "agree"}, "rates": {"about": "By transition-state theory, at kT/h over the highest in free energy of the top and the two sides, with no tunnelling, diffusion or count of equivalent paths. Where two fragments meet, a constant is per site, and is to be multiplied by both coverages. The adsorbate's atoms vibrate harmonically on a rigid slab, with imaginary modes and those under 50 cm⁻¹ raised to that, which understates the entropy of what is loosely bound.", "°C": [200, 300, 400], "forward": {"rev-vdW-DF2_zero_point_change_to_the_top_eV": -0.03, "rev-vdW-DF2_prefactor_over_the_top_at_300_°C_per_s": "2.7e+12", "log10_rate_constant_per_s": {"rev-vdW-DF2": [4.7, 6.1, 7.1], "r²SCAN+rVV10": [3.8, 5.3, 6.4], "optB88-vdW": [4.6, 6.0, 7.0], "RPBE": [4.2, 5.7, 6.7], "range": [0.9, 0.8, 0.7], "range_without_RPBE": [0.9, 0.8, 0.7]}}, "backward": {"rev-vdW-DF2_zero_point_change_to_the_top_eV": -0.01, "rev-vdW-DF2_prefactor_over_the_top_at_300_°C_per_s": "4.6e+11", "log10_rate_constant_per_s": {"rev-vdW-DF2": [11.3, 11.4, 11.4], "r²SCAN+rVV10": [11.3, 11.4, 11.4], "optB88-vdW": [11.1, 11.2, 11.3], "RPBE": [9.5, 9.9, 10.2], "range": [1.8, 1.5, 1.2], "range_without_RPBE": [0.2, 0.2, 0.1]}}, "from_the_gas": {"about": "Of an ideal gas that is trapped at every collision, and then either leaves or takes this step, on 15 sites a nm².", "collisions_per_site_and_s_at_10_Pa": [9100.0, 8300.0, 7600.0], "log10_chance_per_collision": {"rev-vdW-DF2": [0.0, 0.0, 0.0], "r²SCAN+rVV10": [0.0, 0.0, 0.0], "optB88-vdW": [0.0, 0.0, 0.0], "RPBE": [-0.3, -0.9, -1.4], "range": [0.3, 0.9, 1.4], "range_without_RPBE": [0.0, 0.0, 0.0]}}}, "in_rev-vdW-DF2": {"apart": {"AlH(CH3)Cl*": "Al to 3 Al and 1 Ta; Cl to 1 Al; H to 1 Al", "AlHCl*": "Al to 3 Al and 1 Ta; H to 1 Al", "CH3*": "C to 1 Al"}, "along_the_path": {"before": {"eV_against_the_top_on_the_structures_mesh": -0.72, "parting_Al1–C2_Å": 1.97, "bonded": "Al to 3 Al and 1 Ta; Cl to 1 Al; H to 1 Al"}, "top": {"eV_against_the_top_on_the_structures_mesh": 0.0, "parting_Al1–C2_Å": 2.67, "bonded": "Al to 3 Al and 1 Ta; C to 1 Al; Cl to 1 Al"}, "after": {"eV_against_the_top_on_the_structures_mesh": -0.03, "parting_Al1–C2_Å": 3.15, "bonded": "Al to 3 Al and 1 Ta; C to 1 Al; Cl to 1 Al"}}, "at_the_top": {"bonds_to_the_slab_Å": {"Al1–Ta(s)": [2.68], "Al1–Al(s)": [2.77, 2.78, 2.99], "C2–Al(s)": [2.06], "Cl6–Al(s)": [2.49]}, "own_bonds_Å": {"C2–H3": 1.1, "C2–H4": 1.11, "C2–H5": 1.11, "Al1–Cl6": 2.34, "Al1–H7": 1.6}, "bader_charge_e": -0.98, "bader_charges_e": {"Al1": 1.35, "C2": -0.74, "H3": 0.02, "H4": 0.01, "H5": -0.05, "Cl6": -0.87, "H7": -0.69}, "work_function_eV": {"clean": 4.01, "with_it": 4.26}, "d_band_centre_of_the_bonded_atoms_when_clean_eV": 0.47, "largest_move_of_a_slab_atom_Å": 0.29, "wavenumbers_cm-1": "57i 59 90 100 137 188 204 231 315 414 483 577 614 628 1192 1369 1392 1792 2848 2923 3004", "structure_Å": "Al1 0.00 0.00 1.40; C2 -0.66 2.43 2.29; H3 -1.58 2.23 2.87; H4 -0.41 3.50 2.41; H5 0.16 1.90 2.82; Cl6 1.78 -1.12 2.44; H7 -1.18 -0.44 2.39; Ta(s) 0.39 0.08 -1.25; Al(s) 1.77 -2.03 0.12; Al(s) -1.00 2.33 0.26; Al(s) -1.02 -2.12 -0.07"}}, "notes": ["No barrier was sought between the gas and its adsorbed state."], "run_times": ["a search for a fragment's poses with the learned potential PET-MAD (91 atoms): 316 s on 16 vCPUs (AMD EPYC).", "a search for a step's saddles with the learned potential PET-MAD (91 atoms): 1,121 s on 16 vCPUs (Intel Xeon).", "rev-vdW-DF2 search for a saddle and its ends in our DFT code, with the learned potential PET-MAD choosing the steps, 2 runs (91 atoms): 396 to 815 s each on 16 vCPUs (AMD EPYC).", "rev-vdW-DF2 relaxation of a slab in our DFT code (84 atoms): 35 s on 16 vCPUs (AMD EPYC).", "rev-vdW-DF2 single point on a slab in our DFT code, with a search for lower electronic states, 3 runs (84 to 91 atoms): 18 to 829 s each on 16 vCPUs (AMD EPYC, Intel Xeon).", "r²SCAN+rVV10 single point on a slab in our DFT code, with a search for lower electronic states, 2 runs (84 to 91 atoms): 126 to 150 s each on 16 vCPUs (AMD EPYC).", "optB88-vdW single point on a slab in our DFT code, with a search for lower electronic states, 2 runs (84 to 91 atoms): 29 to 106 s each on 16 vCPUs (AMD EPYC, Intel Xeon).", "RPBE single point on a slab in our DFT code, with a search for lower electronic states, 2 runs (84 to 91 atoms): 28 to 38 s each on 16 vCPUs (AMD EPYC).", "searches for saddles and their ends with a learned potential, and not DFT (91 atoms): 30 s on one shared H100.", "rev-vdW-DF2 force constants of an adsorbate by finite differences in our DFT code, 2 runs (91 atoms): 673 to 815 s each on 16 vCPUs (Intel Xeon)."]}